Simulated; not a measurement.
{"step": "MoO2I2* → MoOI2* + O*", "covered_by": "I*, 6 in the cell, or 5.3 a nm²", "face": "Mo(110)", "about": "Part of a network of reactions for the thermal atomic layer deposition of Mo on itself. The slab was cut from the crystal at rev-vdW-DF2's lattice (a = 3.149 Å), and is 6.7 Å thick, with its lowest 50% of atoms held. In rev-vdW-DF2's tests of this slab with Cl, CO and an adatom, a finer k-mesh than the energies' moved an energy of adsorption by up to 0.03 eV (1.5%), a wider cell (where the site was the same) by 0.02 eV (0.8%), and more held layers by 0.02 eV (0.9%), where the percentages are of those energies' mean size. ", "method": "Plane-wave PAW DFT in our DFT code. rev-vdW-DF2 made the structures and vibrations, from starts that learned potentials proposed, and r²SCAN+rVV10, optB88-vdW and RPBE are single points on those structures. optB88-vdW is close kin to rev-vdW-DF2, so their agreement shows little. RPBE has no dispersion, so it binds large fragments too weakly, to the slab and to each other. A star marks what is adsorbed. Energies are electronic, with no zero-point energy unless they say so. PET-MAD ran with D3 dispersion. The slab is Mo64, with its lowest 32 atoms held, in a cell of 1.12 nm² by 25 Å, with a dipole correction. Its k-mesh is 2×2 shifted for structures and 3×3 for energies, which are extrapolated from a Gaussian smearing of 0.2 eV. Each energy had a search for lower electronic states. rev-vdW-DF2's also tested for a magnet, and the other methods have spin only where it found one. In a bond or a structure the slab's atoms are marked (s) and the layer's (l), and z is from the slab's highest atom under the layer alone. Atoms count as bonded within 1.22 times the sum of their covalent radii plus 0.1 Å, and hollows of different stacking aren't told apart. Wavenumbers are with the slab held still, so by the reduced mass the stretch of a bond to one of its atoms is too low, by up to about half where that atom is much the lighter. The layer is held still too, so the stretch of a heavy atom's bond to one of its light atoms can be several times too low. The layer's copies are spectators, and whatever the equation names is added to them. Every structure has that same count, which stay whole on the slab but are arranged anew, and its energy is taken against the layer alone, as its own search arranged it, which needn't be the lowest way. What is added can squeeze the spectators into the rest of a small cell, which can cost more than on a wide face at this coverage. Only a metal atom that is added, bare or in a complex, may bond to spectators, and not if one of its ligands is their like. Any other bond to one counts as another species, and so as another step. Whether such a layer would form, or last at a process's temperature, isn't tested here. Each reactant and product is at its lowest found, in a cell of its own with the whole layer. But MoO2I2* was sought by landing the free molecule, so a lower form may lie behind a barrier. A path may pass through such a form, and the values still count from the given one.", "the_layer_alone_in_rev-vdW-DF2": {"copies_by_their_bonds": {"I to 3 Mo": 6}}, "search": "The learned potential PET-MAD began 18 scans and 40 guesses with the bonds half made, tried tops in 64 further arrangements of the spectators, and refined the lowest. DFT tried 3 of its lowest paths, and a lower one may exist. Moves between sites, of the spectators too, are taken to be faster than the step.", "known_errors": ["Against 15 barriers of small molecules on Ru, Rh, Ir and NiAl, derived from measurements (three are those of functionals that match molecular beams, one of them RPBE), the mean absolute error was 0.41 eV (46% of the mean size) in rev-vdW-DF2, 0.50 (55%) in r²SCAN+rVV10, 0.35 (39%) in optB88-vdW and 0.16 (18%) in RPBE. On average rev-vdW-DF2 put the 7 from the gas 0.56 eV (77%) too low, the 5 splittings on the surface 0.29 eV (31%) too low and the 3 recombinations 0.28 eV (22%) too high. In rev-vdW-DF2, 29 differences between them of over 0.2 eV (0.87 on average) were 58% off, and 86% had the right sign. So rev-vdW-DF2 missed our pass mark (0.2 eV and 25%, with differences under 50% off and 85% right in sign). RPBE met it. Trends between faces are barely tested. No measured case had a halogen, a precursor or a large ligand, or was on Mo or a silicide.", "In all 26 whole reactions that were checked against tabulated enthalpies (of metal halides, carbonyls and RuO₄), all four methods put the way from the gaseous precursor to the film too far uphill, by a mean 1.6 to 1.9 eV a molecule (47% to 57% of the mean size). Their spread doesn't show this error, and how it's shared among the steps is unknown.", "That check is of clean faces. Among spectators only two values were checked, water's binding among O on Ru and CO's barrier to burning among O on Rh (with 0.44 of a layer, against the measured 0.5), and the mean absolute error was 0.18 eV (20% of the mean size) in rev-vdW-DF2, 0.33 (37%) in r²SCAN+rVV10, 0.18 (21%) in optB88-vdW and 0.27 (30%) in RPBE. These are too few for a pass.", "A lower arrangement may exist. A fragment that is no step's reactant has seldom had such a start.", "Of 161 random states and tops on covered faces, a search twice as long from another seed found one lower by over 0.1 eV for 29 (18%), by 1.12 eV at most, and only a higher one for 25. It found one for 1 of the 2 that had none.", "In 14 random cases with no spin in the narrower cells, VASP's r²SCAN+rVV10 gave the saddles' heights over their two ends within 0.008 eV of this program's on average (1.0% of their mean size), and 0.04 eV at worst."], "outcome": "The top is a saddle that was converged on DFT's forces, with a negative curvature along its mode. DFT relaxations from its two sides gave the structures before and after it. Those could stop at 0.05 eV/Å, so either may be a shelf and no true minimum.", "top_above_the_reactants_eV": {"covered": {"rev-vdW-DF2": 1.03, "r²SCAN+rVV10": 1.08, "optB88-vdW": 1.07, "RPBE": 1.01, "range": "0.07 eV, 7% of their mean size (0.05 eV without RPBE)"}, "clean": {"rev-vdW-DF2": 0.42, "r²SCAN+rVV10": 0.45, "optB88-vdW": 0.4, "RPBE": 0.38}}, "top_above_the_free_molecule_eV": {"covered": {"rev-vdW-DF2": -2.19, "r²SCAN+rVV10": -2.62, "optB88-vdW": -2.09, "RPBE": 0.65, "range": "3.27 eV, 173% of their mean size (0.53 eV without RPBE)", "signs": "differ, but only by RPBE's"}, "clean": {"rev-vdW-DF2": -5.86, "r²SCAN+rVV10": -6.55, "optB88-vdW": -5.74, "RPBE": -3.64}}, "rise_of_the_top_from_the_clean_face_eV": {"rev-vdW-DF2": 3.67, "r²SCAN+rVV10": 3.93, "optB88-vdW": 3.66, "RPBE": 4.28, "range": "0.62 eV, 16% of their mean size (0.27 eV without RPBE)", "signs": "agree"}, "entrance": "PET-MAD pressed the molecule through the layer onto the slab and lifted it off in several ways, and DFT relaxed only the highest point of the lowest one or two, with the height of its centre held and springs that keep its bonds from stretching far, which can raise it. A point whose layer then moved by over 0.8 Å is passed over, so the easiest way in may be lower. It lay 2.9 Å from the slab, and at -0.55 eV against the free molecule in rev-vdW-DF2. So no clear barrier over the gas was seen, but the potential may hide one further in. The layer moved by up to 0.6 Å in that relaxation, so a point further in may lie higher.", "rates": {"about": "By transition-state theory, at kT/h over the highest in free energy of the top and the two sides, with no tunnelling, diffusion or count of equivalent paths. Where two fragments meet, a constant is per site, and is to be multiplied by both coverages. The adsorbate's atoms vibrate harmonically on a rigid slab, with imaginary modes and those under 50 cm⁻¹ raised to that, which understates the entropy of what is loosely bound. They leave out the layer's own vibrations and the entropy of its arrangements. The products apart have no energy here, so no rise to them is counted.", "°C": [200, 300, 400], "forward": {"rev-vdW-DF2_zero_point_change_to_the_top_eV": -0.02, "rev-vdW-DF2_prefactor_over_the_top_at_300_°C_per_s": "4.2e+12", "log10_rate_constant_per_s": {"rev-vdW-DF2": [1.9, 3.8, 5.1], "r²SCAN+rVV10": [1.3, 3.3, 4.7], "optB88-vdW": [1.4, 3.4, 4.8], "RPBE": [2.1, 3.9, 5.3], "range": [0.8, 0.6, 0.6], "range_without_RPBE": [0.6, 0.5, 0.4]}}, "from_the_gas": {"about": "Of an ideal gas that is trapped at every collision, and then either leaves or takes this step, on 15 sites a nm². It assumes a free way to where the path begins, which may be a ready hole in the layer, so the real chance may be orders of magnitude lower.", "collisions_per_site_and_s_at_10_Pa": [4100.0, 3800.0, 3500.0], "log10_chance_per_collision_if_the_way_in_is_free": {"rev-vdW-DF2": [0.0, 0.0, 0.0], "r²SCAN+rVV10": [0.0, 0.0, 0.0], "optB88-vdW": [0.0, 0.0, 0.0], "RPBE": [-13.7, -12.4, -11.4], "range": [13.7, 12.4, 11.4], "range_without_RPBE": [0.0, 0.0, 0.0]}}}, "in_rev-vdW-DF2": {"apart": {"MoO2I2*": "Mo to 4 Mo; I to 2 Mo; O to 3 Mo (×2)", "O*": "O to 3 Mo"}, "along_the_path": {"before": {"eV_against_the_top_on_the_structures_mesh": -0.06, "parting_Mo1–O5_Å": 2.17, "bonded": "Mo to 3 Mo; I to 3 Mo; O to 3 Mo (×2)"}, "top": {"eV_against_the_top_on_the_structures_mesh": 0.0, "parting_Mo1–O5_Å": 2.5, "bonded": "Mo to 4 Mo; I to 3 Mo; O to 3 Mo (×2)"}, "after": {"eV_against_the_top_on_the_structures_mesh": -0.44, "parting_Mo1–O5_Å": 3.34, "bonded": "Mo to 4 Mo; I to 3 Mo; O to 3 Mo (×2)"}}, "at_the_top": {"bonds_to_the_slab_Å": {"Mo1–Mo(s)": [2.46, 2.6, 2.7, 3.34], "I2–Mo(s)": [2.9, 2.96, 3.3], "O4–Mo(s)": [2.05, 2.1, 2.19], "O5–Mo(s)": [2.04, 2.12, 2.13]}, "own_bonds_Å": {"Mo1–I2": 2.87, "Mo1–I3": 2.73, "Mo1–O4": 2.09, "Mo1–O5": 2.5}, "bader_charge_e": -2.23, "bader_charges_e": {"Mo1": 0.76, "I2": -0.35, "I3": -0.44, "O4": -1.1, "O5": -1.09}, "work_function_eV": {"the_layer_alone": 4.17, "with_it": 4.68}, "wavenumbers_cm-1": "89i 30 45 75 88 107 115 178 228 251 354 362 409 472 508", "to_the_nearest_spectators_Å": ["O4–I(l) 3.12", "O5–I(l) 3.32", "I2–I(l) 3.56"], "structure_Å": "Mo1 0.00 0.00 1.81; I2 -0.15 -2.79 2.48; I3 1.55 0.58 3.98; O4 0.22 1.99 1.20; O5 -2.42 0.23 1.21; Mo(s) -0.21 -1.51 -0.12; Mo(s) -1.25 1.25 -0.10; Mo(s) 2.41 -1.35 -0.07; Mo(s) 1.57 1.11 -0.08; Mo(s) -2.10 -3.95 0.07; Mo(s) 0.69 -4.01 -0.08; Mo(s) 0.50 3.71 -0.12; Mo(s) -2.90 -1.39 -0.07; Mo(s) -3.92 1.15 0.01; I(l) 1.60 4.60 2.22; I(l) -5.51 0.70 2.30; I(l) 3.38 -2.37 2.29"}}, "doubts": ["Some of these results are doubtful; see the notes after them."], "notes_on_the_results": {"doubts": ["On PET-MAD 109 of 112 starts of MoO2I2* on the clean face broke up, so it may split as it lands. Its state is only the lowest that stayed whole."]}, "run_times": ["a search for a fragment's layers with the learned potential PET-MAD (74 atoms): 528 s on 16 vCPUs (AMD EPYC).", "anneals by molecular dynamics, and relaxations with a learned potential, and not DFT (70 atoms): 91 s on one shared H100.", "relaxations with a learned potential, and not DFT (70 atoms): 1 s on one shared H100.", "rev-vdW-DF2 relaxation of a slab in our DFT code, 5 runs (70 atoms): 46 to 225 s each on 16 vCPUs (AMD EPYC).", "rev-vdW-DF2 single point on a slab in our DFT code, with a search for lower electronic states, 4 runs (70 to 75 atoms): 30 to 1,047 s each on 16 vCPUs (AMD EPYC, Intel Xeon).", "a search for a fragment's poses with the learned potential PET-MAD (69 atoms): 658 s on 16 vCPUs (AMD EPYC).", "a search for a step's saddles with the learned potential PET-MAD, 2 runs (69 to 75 atoms): 846 to 929 s each on 16 vCPUs (AMD EPYC).", "a search for a fragment's poses among spectators with the learned potential PET-MAD (75 atoms): 395 s on 16 vCPUs (Intel Xeon).", "rev-vdW-DF2 search for a saddle and its ends in our DFT code, with the learned potential PET-MAD choosing the steps (75 atoms): 1,689 s on 16 vCPUs (Intel Xeon).", "r²SCAN+rVV10 single point on a slab in our DFT code, with a search for lower electronic states, 2 runs (70 to 75 atoms): 183 to 316 s each on 16 vCPUs (AMD EPYC).", "optB88-vdW single point on a slab in our DFT code, with a search for lower electronic states, 2 runs (70 to 75 atoms): 57 to 159 s each on 16 vCPUs (AMD EPYC, Intel Xeon).", "RPBE single point on a slab in our DFT code, with a search for lower electronic states, 2 runs (70 to 75 atoms): 58 to 178 s each on 16 vCPUs (AMD EPYC, Intel Xeon).", "rev-vdW-DF2 force constants of an adsorbate by finite differences in our DFT code (75 atoms): 516 s on 16 vCPUs (AMD EPYC)."]}